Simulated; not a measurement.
{"formula": "C12H12O2", "space_group": "P2_1/c", "property": "refractive index and optical absorption", "method": {"name": "r²SCAN+rVV10 by independent particles, moved to HSE06's gap, without excitons, local fields, phonons or spin–orbit coupling", "program": "dft", "known_error": "In our tests on three crystals of molecules or rare-gas atoms the refractive index was 6 to 9% too high, partly because their relaxed cells are denser than the measured ones."}, "notes": ["Local fields, which are strong in a molecule or a molecular ion, would lower the index most along its bonds, and can halve the birefringence, though they hardly changed a carbonate's.", "The onsets rest on HSE06's gap, which is too narrow in such crystals, and leave out excitons, which lower a real edge and so take back much of that error, or reverse it. In our two tests, that gap lay 0.3 and 0.4 eV above the measured edge of absorption.", "The remaining notes are on the crystal's structure and ground state.", "In a crystal of molecules, the gap in r²SCAN+rVV10 was typically 35 to 45% narrower than by G₀W₀ in our tests."], "structure": {"cell": {"a": 6.858, "b": 10.06, "c": 6.37, "beta": 93.62}, "sites": [["C", "4e", 0.0389, 0.1429, 0.1779], ["C", "4e", 0.0934, 0.5, 0.0558], ["C", "4e", 0.1158, 0.5737, 0.2471], ["C", "4e", 0.222, 0.1402, 0.2906], ["C", "4e", 0.2504, 0.0709, 0.4756], ["C", "4e", 0.3326, 0.6499, 0.5271], ["H", "4e", 0.0223, 0.199, 0.0331], ["H", "4e", 0.2342, 0.6222, 0.6483], ["H", "4e", 0.3142, 0.7555, 0.4896], ["H", "4e", 0.3419, 0.1942, 0.228], ["H", "4e", 0.3916, 0.0696, 0.5615], ["H", "4e", 0.4827, 0.6291, 0.5826], ["O", "4e", 0.2977, 0.5706, 0.3431]], "relaxed_in": "r²SCAN+rVV10", "starting_structure": "a measured one from the Crystallography Open Database"}, "values": {"refractive_index_at_long_wavelengths": 1.86, "electronic_permittivity": 3.44, "refractive_index_at_589_nm": 1.94, "refractive_index_at_589_nm_by_polarisation": {"along b": 1.78, "at 36° from c": 1.95, "at 40° from a": 2.06}, "birefringence_at_long_wavelengths": 0.234, "birefringence_at_589_nm": 0.282, "abbe_number": 13, "onset_of_direct_absorption_at_1_per_μm_eV": 3.5, "onset_above_band_gap_eV": 0.05, "onset_of_direct_absorption_at_10_per_μm_eV": 3.63, "direct_absorption_at_589_nm_per_μm": 0, "efficiency_of_an_ideal_solar_cell_0.5_μm_thick_by_direct_absorption_percent": 1.2}, "ground_state": {"method": "r²SCAN+rVV10", "program": "dft", "energy_above_hull_meV_per_atom": 187, "magnetic_order": "none"}, "notes_on_the_results": {"notes": ["Every transition is moved up by 0.66 eV, which makes the least direct gap 3.50 eV, as in HSE06. The band gap in HSE06 is 3.46 eV, and without phonons nothing is absorbed between the two.", "The transition across r²SCAN+rVV10's least direct gap, at Γ, is weak: its Kane energy 2|p|²/m is 0.93 eV, as a mean over polarisations. That is summed over the 2 transitions within about 0.03 eV of the lowest. The first transition at that point whose mean Kane energy is 1 eV or more lies 0.57 eV higher.", "Some polarisation reaches 1 per μm at 3.50 eV, and at 3.81 eV all of them do, a spread of 0.31 eV. The first polarisation lies at 30° from c and the last at 35° from a, 81° apart.", "Up to 11 eV, the mean ε₂, smoothed by 0.1 eV, has 5 peaks, of which the lowest in energy and the most prominent are 4.7 at 4.5 eV, 5.7 at 5.4 eV, 3.0 at 6.0 eV and 4.1 at 6.9 eV.", "The remaining notes are on the crystal's structure and ground state.", "Its volume ends 6% smaller than in the measured structure from which it began. The calculation leaves out thermal and zero-point expansion."]}, "run_times": {"this_property": ["HSE06 single point with band energies (52 atoms, 24 k-points, bands at 4 k-points): 27 s on 16 vCPUs (AMD EPYC).", "r²SCAN+rVV10 single point with independent-particle optics (52 atoms, 36 k-points, 18-point k-mesh for the optics, 187 bands, k·p interpolation between the k-points): 25 s on 16 vCPUs (AMD EPYC).", "r²SCAN+rVV10 single point with independent-particle optics (52 atoms, 36 k-points, 1 k-point for the optics, 70 empty bands): 18 s on 16 vCPUs (AMD EPYC).", "Together these used 19 vCPU-minutes."]}}